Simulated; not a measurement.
{"fragment": "Rh", "formula": "Rh", "covered_by": "P*, 8 in the cell, or 7.9 a nm²", "face": "RhAl(110)", "about": "Part of a network of reactions for the thermal atomic layer deposition of RhAl on itself. The slab was cut from the crystal at rev-vdW-DF2's lattice (a = 2.990 Å), and is 6.4 Å thick, with its lowest 50% of atoms held and Al and Rh outermost. In rev-vdW-DF2 it had the lowest surface energy of 8 endings of 5 low-index faces that aren't polar, each in its smallest cell, at chemical potentials midway between those of the film's equilibria with its two neighbouring solids. In rev-vdW-DF2's tests of this slab with Cl, CO and an adatom, a finer k-mesh than the energies' moved an energy of adsorption by up to 0.04 eV (2.3%), a wider cell (where the site was the same) by 0.009 eV (0.5%), and more held layers by 0.06 eV (3.7%), where the percentages are of those energies' mean size.", "method": "Plane-wave PAW DFT in our DFT code. rev-vdW-DF2 made the structures and vibrations, from starts that learned potentials proposed, and r²SCAN+rVV10, optB88-vdW and RPBE are single points on those structures. optB88-vdW is close kin to rev-vdW-DF2, so their agreement shows little. RPBE has no dispersion, so it binds large fragments too weakly, to the slab and to each other. A star marks what is adsorbed. Energies are electronic, with no zero-point energy unless they say so. PET-MAD ran with D3 dispersion. The slab is Al32Rh32, with its lowest 32 atoms held, in a cell of 1.01 nm² by 22.5 Å, with a dipole correction. Its k-mesh is 2×2 shifted for structures and 3×3 for energies, which are extrapolated from a Gaussian smearing of 0.2 eV. Each energy had a search for lower electronic states. rev-vdW-DF2's also tested for a magnet, and the other methods have spin only where it found one. In a bond or a structure the slab's atoms are marked (s) and the layer's (l), and z is from the slab's highest atom under the layer alone. Atoms count as bonded within 1.22 times the sum of their covalent radii plus 0.1 Å, and hollows of different stacking aren't told apart. Wavenumbers are with the slab held still, so by the reduced mass the stretch of a bond to one of its atoms is too low, by up to about half where that atom is much the lighter. The layer is held still too, so the stretch of a heavy atom's bond to one of its light atoms can be several times too low. The layer serves as the surface. Its atoms stay near their places in the lowest arrangement found in which all touch the slab, and none of the slab's moves by over about 1.8 Å. Each energy is taken against that layer alone. Whatever the equation names is added to the whole layer. Whether such a layer would form, or last at a process's temperature, isn't tested here.", "the_layer_alone_in_rev-vdW-DF2": {"copies_by_their_bonds": {"P to 2 Al and 1 Rh": 4, "P to 1 Al and 1 Rh": 4}, "contacts_of_bonding_length_between_copies": {"P–P": 8}}, "known_errors": ["Against 9 binding energies of H, O and small molecules on Ru, Rh and Ir, derived from measurements, the mean absolute error was 0.33 eV (29% of the mean size) in rev-vdW-DF2, 0.49 (43%) in r²SCAN+rVV10, 0.33 (29%) in optB88-vdW and 0.29 (25%) in RPBE. In rev-vdW-DF2, all of them were too strong. RPBE's error is mostly that of NH₃ and two alkanes, which it binds too weakly or not at all. In rev-vdW-DF2, 7 differences between them of over 0.2 eV (0.61 on average) were 25% off, and 100% had the right sign. So rev-vdW-DF2 missed our pass mark (0.2 eV and 25%, with differences under 50% off and 85% right in sign). Trends between faces are barely tested. No measured case had a halogen, a precursor or a large ligand, or was on Mo or a compound.", "That check is of clean faces. Among spectators only two values were checked, water's binding among O on Ru and CO's barrier to burning among O on Rh (with 0.44 of a layer, against the measured 0.5), and the mean absolute error was 0.18 eV (20% of the mean size) in rev-vdW-DF2, 0.33 (37%) in r²SCAN+rVV10, 0.18 (21%) in optB88-vdW and 0.27 (30%) in RPBE. These are too few for a pass.", "A lower arrangement may exist. A fragment that is no step's reactant has seldom had such a start.", "Of 161 random states and tops on covered faces, a search twice as long from another seed found one lower by over 0.1 eV for 29 (18%), by 1.12 eV at most, and only a higher one for 25. It found one for 1 of the 2 that had none.", "In 14 random cases with no spin in the narrower cells, VASP's r²SCAN+rVV10 gave the saddles' heights over their two ends within 0.008 eV of this program's on average (1.0% of their mean size), and 0.04 eV at worst."], "search": "The learned potential PET-MAD relaxed 32 starts. Another learned potential relaxed the lowest again, with more starts. DFT relaxed 3 of the proposed structures.", "reaction": "Rh(solid) → Rh*", "its_energy_eV": {"covered": {"rev-vdW-DF2": -0.87, "r²SCAN+rVV10": -0.96, "optB88-vdW": -0.92, "RPBE": -0.96, "range": "0.09 eV, 10% of their mean size (0.09 eV without RPBE)", "signs": "agree"}, "clean": {"rev-vdW-DF2": 1.03, "r²SCAN+rVV10": 1.07, "optB88-vdW": 0.93, "RPBE": 0.76}}, "rise_from_the_clean_face_eV": {"rev-vdW-DF2": -1.91, "r²SCAN+rVV10": -2.03, "optB88-vdW": -1.84, "RPBE": -1.71, "range": "0.32 eV, 17% of their mean size (0.19 eV without RPBE)", "signs": "agree"}, "in_rev-vdW-DF2": {"bonded": "Rh to 1 Al and 4 P", "bonded_on_the_clean_face": "Rh to 2 Al and 2 Rh", "bonds_to_the_slab_Å": {"Rh1–P(l)": [2.31, 2.31, 2.31, 2.31], "Rh1–Al(s)": [2.53]}, "bader_charge_e": -0.43, "work_function_eV": {"the_layer_alone": 5.0, "with_it": 4.99}, "wavenumbers_cm-1": "158 164 179", "structure_Å": "Rh1 0.00 0.00 2.64; Al(s) 0.00 0.00 0.11; P(l) -0.41 2.22 2.13; P(l) -2.23 -0.35 2.13; P(l) 2.23 0.35 2.13; P(l) 0.41 -2.22 2.13"}, "notes_on_the_results": {"doubts": ["Rh* moves an atom of the slab or the layer by 0.77 Å, so it doesn't simply lie on the face as that was cut."]}, "run_times": ["a search for a fragment's layers with the learned potential PET-MAD (82 atoms): 1,605 s on 16 vCPUs (AMD EPYC).", "anneals by molecular dynamics, and relaxations with a learned potential, and not DFT (72 atoms): 125 s on one shared H100.", "relaxations with a learned potential, and not DFT, 2 runs (72 to 73 atoms): 2 to 6 s each on one shared H100.", "rev-vdW-DF2 relaxation of a slab in our DFT code, 8 runs (72 to 73 atoms): 38 to 142 s each on 16 vCPUs (AMD EPYC, Intel Xeon).", "rev-vdW-DF2 single point on a slab in our DFT code, with a search for lower electronic states, 4 runs (72 to 73 atoms): 21 to 303 s each on 16 vCPUs (AMD EPYC, Intel Xeon).", "a search for a fragment's poses with the learned potential PET-MAD (73 atoms): 49 s on 16 vCPUs (Intel Xeon).", "r²SCAN+rVV10 single point on a slab in our DFT code, with a search for lower electronic states, 2 runs (72 to 73 atoms): 103 to 107 s each on 16 vCPUs (AMD EPYC).", "optB88-vdW single point on a slab in our DFT code, with a search for lower electronic states, 2 runs (72 to 73 atoms): 33 s each on 16 vCPUs (AMD EPYC).", "RPBE single point on a slab in our DFT code, with a search for lower electronic states, 2 runs (72 to 73 atoms): 22 to 27 s each on 16 vCPUs (AMD EPYC).", "rev-vdW-DF2 force constants of an adsorbate by finite differences in our DFT code (73 atoms): 109 s on 16 vCPUs (Intel Xeon)."]}